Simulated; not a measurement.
{"formula": "Pd3Au", "space_group": "I4/mmm", "property": "Bader charges", "method": {"name": "r²SCAN, with Bader's analysis of the density", "program": "our DFT code", "known_error": "In our tests on over 100 crystals, our DFT code's and VASP's mean charges of an element differed by 0.01 e in the median, and by about 0.3 e at most, in perchlorates, where our DFT code's match a calculation with all the electrons."}, "notes": ["A Bader charge is not an oxidation state: in a salt it's usually smaller, and in an alloy it also counts how the atoms share the space.", "Our own script averages the atoms' charges, and gives any maximum of the density on a bond between two like atoms of a non-metal or metalloid to those atoms.", "Electrons between the atoms, as in an electride, count as an atom's unless the density has a maximum there.", "The values leave out spin–orbit coupling."], "caution": "The crystal's structure or ground state is in some doubt; see the notes after the results.", "values": {"mean_charges_e": {"Pd": 0.05, "Au": -0.16}, "mean_basin_volumes_Å3": {"Pd": 15.0, "Au": 17.2}}, "structure": {"cell": {"a": 3.964, "c": 7.928}, "sites": [["Pd", "2a", 0, 0, 0], ["Pd", "4d", 0, 0.5, 0.25], ["Au", "2b", 0, 0, 0.5]], "relaxed_in": "r²SCAN", "starting_structure": "a calculated one from the Alexandria database"}, "ground_state": {"method": "r²SCAN", "program": "our DFT code", "energy_above_hull_meV_per_atom": 0, "magnetic_order": "ferromagnetic"}, "notes_on_the_results": {"notes": ["The remaining notes are on the crystal's structure and ground state.", "DFT often gives a metal weak moments that the real one lacks, so this one's may not be real.", "Spin–orbit coupling takes the ground state's largest spin moment from 0.24 to 0.15 μB."]}, "run_times": {"this_property": ["Our DFT code, r²SCAN single point with Bader charges (4 atoms, 3,456 k-points, spin-polarised): 62 s on 4 vCPUs (AMD EPYC)."]}}